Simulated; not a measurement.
{"formula": "K3AuO", "space_group": "Pm-3m", "property": "orbital make-up of the electronic states", "method": {"name": "r²SCAN+rVV10, with Löwdin's projections of the states", "program": "our DFT code", "known_error": "In our tests on 61 crystals, our DFT code and VASP agreed within 0.05 eV on a centre and 1 point on a share nine times in ten, but another choice of orbitals often changes a share by 10 to 60% of itself, and typically moves a centre by 0.1 eV, or by 0.3 for an early metal's d and 0.7 for a metal's p."}, "notes": ["Our DFT code projects the states on free atoms' orbitals, made orthogonal by Löwdin's method, and our own script averages over energy, so counts and shares are approximate.", "A shell's centre is the mean energy of the middle 80% of its filled states, over all its element's atoms, and its marks are the means around their 10% and 90% points. Its count includes its share of the bonds, so a formally empty shell has one too.", "What a shell has below the lowest energy that is counted, as in the 2s bands of N, O and F, is left out, so its count can be short.", "Energies are from the valence-band top, and states are counted down to −12 eV, or −17 for K 3p. A shell may have gaps between its marks, so its centre is a mean and needn't be a level. Weight in a distant band can pull a mark far out, and the centre too.", "The shares of the highest filled and the lowest empty state are means over any states that are degenerate with them. Those within 0.3 eV can differ, since a flatter band nearby can outweigh that state.", "These states are calculated without spin–orbit coupling, which would split Au 5d."], "caution": "Some of these results are doubtful; see the notes after them.", "values": {"filled_shells": {"K 3p": {"electrons_per_atom": 6.0, "centre_eV": -13.79, "lower_mark_eV": -14.1, "upper_mark_eV": -13.2}, "Au 5d": {"electrons_per_atom": 9.9, "centre_eV": -3.39, "lower_mark_eV": -3.4, "upper_mark_eV": -3.3}, "O 2p": {"electrons_per_atom": 5.3, "centre_eV": -0.46, "lower_mark_eV": -0.8, "upper_mark_eV": -0.1}}, "shares_within_0.3_eV_of_the_valence_band_top_percent": {"O 2p": 92, "the rest": 8}, "shares_within_0.3_eV_of_the_conduction_band_bottom_percent": {"O 2p": 5, "the rest": 95}, "shares_of_the_highest_filled_state_percent": {"O 2p": 94, "the rest": 6}, "shares_of_the_lowest_empty_state_percent": {"the rest": 100}}, "structure": {"cell": {"a": 5.178}, "sites": [["K", "3c", 0, 0.5, 0.5], ["Au", "1a", 0, 0, 0], ["O", "1b", 0.5, 0.5, 0.5]], "relaxed_in": "r²SCAN+rVV10", "starting_structure": "a calculated one from the Open Quantum Materials Database"}, "ground_state": {"method": "r²SCAN+rVV10", "program": "our DFT code", "energy_above_hull_meV_per_atom": 31, "magnetic_order": "none"}, "notes_on_the_results": {"notes": ["The highest energy at which K 3p holds most of the states is −12.75 eV, and the next band begins 9.15 eV above that.", "The rest of the states lies in shells that aren't named, such as most elements' outer s, or in no orbital, as between the atoms. At the conduction-band bottom it is so large that the named shells are a poor description. Most metals' empty p shells aren't projected on, so their neighbours' counts and shares take in part of that weight.", "The remaining notes are on the crystal's structure and ground state.", "The crystal's relaxation began in space group I4/mcm with 10 atoms in the primitive cell, and ended within 0.03 Å of the higher symmetry of space group Pm-3m.", "Learned potentials relaxed some other structures of this formula and put them higher, and DFT didn't calculate them, so one may still be lower.", "In our tests on compounds of Rh, Ir, Pd, Pt or Au with oxygen or a halogen, so narrow a gap in r²SCAN+rVV10 was typically 45 to 65% narrower than HSE06's, which may itself be too wide."]}, "run_times": {"this_property": ["Our DFT code, r²SCAN+rVV10 single point with density of states (5 atoms, 6×6×6 k-mesh, 11×11×11 k-mesh for the density of states): 30 s on 4 vCPUs (Intel Xeon)."]}}